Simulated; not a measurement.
{"formula": "Ca2GaSi", "space_group": "Amm2", "property": "orbital make-up of the electronic states", "method": {"name": "r²SCAN, with Löwdin's projections of the states", "program": "our DFT code", "known_error": "In our tests on 61 crystals, our DFT code and VASP agreed within 0.05 eV on a centre and 1 point on a share nine times in ten, but another choice of orbitals often changes a share by 10 to 60% of itself, and typically moves a centre by 0.1 eV, or by 0.3 for an early metal's d and 0.7 for a metal's p."}, "notes": ["Our DFT code projects the states on free atoms' orbitals, made orthogonal by Löwdin's method, and our own script averages over energy, so counts and shares are approximate.", "A shell's centre is the mean energy of the middle 80% of its filled states, over all its element's atoms, and its marks are the means around their 10% and 90% points. Its count includes its share of the bonds, so a formally empty shell has one too.", "Energies are from the Fermi level, and states are counted down to −17 eV. A shell may have gaps between its marks, so its centre is a mean and needn't be a level. Weight in a distant band can pull a mark far out, and the centre too.", "Densities of states are of both spins, and are converged to about 5%, except beside narrow peaks and in dips. Those at the Fermi level are averaged over about 0.1 eV, so beside a steep edge they take in its tail.", "The rest of the states lies in shells that aren't named, such as most elements' outer s, or in no orbital, as between the atoms. Most metals' empty p shells aren't projected on, so their neighbours' counts and shares take in part of that weight.", "The empty d shell of Ca is projected on for the shares, and not for the counts.", "The d shell of Ca is wide enough to take in part of the neighbours' states, so its weight at the Fermi level can be too high."], "structure": {"cell": {"a": 4.082, "b": 4.441, "c": 11.019}, "sites": [["Ca", "2a", 0, 0, 0], ["Ca", "2b", 0.5, 0, 0.281], ["Ga", "2a", 0, 0, 0.7063], ["Si", "2b", 0.5, 0, 0.5714]], "relaxed_in": "r²SCAN", "starting_structure": "a calculated one from the Materials Project"}, "values": {"filled_shells": {"Ga 4s": {"electrons_per_atom": 1.4, "centre_eV": -6.11, "lower_mark_eV": -8.9, "upper_mark_eV": -2.5}, "Ga 4p": {"electrons_per_atom": 2.9, "centre_eV": -1.93, "lower_mark_eV": -6.1, "upper_mark_eV": -0.4}, "Si 3p": {"electrons_per_atom": 3.7, "centre_eV": -1.97, "lower_mark_eV": -5.0, "upper_mark_eV": -0.7}}, "states_at_the_fermi_level_per_eV_per_atom": 0.28, "mean_states_per_eV_per_atom_in_ranges_from_the_fermi_level": {"−1.5 to 0 eV": 0.61, "−0.3 to 0 eV": 0.34, "0 to 0.3 eV": 0.25, "0 to 1.5 eV": 0.43}, "shares_at_the_fermi_level_percent": {"Ca 3d": 44, "Ga 4p": 34, "Si 3p": 17, "Ga 4s": 1, "the rest": 5}, "states_at_the_fermi_level_per_eV_per_atom_of_its_element": {"Ca 3d": 0.24, "Ga 4s": 0.012, "Ga 4p": 0.38, "Si 3p": 0.19}}, "ground_state": {"method": "r²SCAN", "program": "our DFT code", "energy_above_hull_meV_per_atom": 0, "magnetic_order": "none"}, "notes_on_the_results": {"notes": ["Within 1.5 eV of the Fermi level the density of states, per eV and atom and averaged over about 0.1 eV, is highest (1.11) at −1.00 eV. It stays above half of that from −1.43 to −0.73 eV. Within 1.5 eV of the Fermi level it is lowest (0.25) at +0.25 eV."]}, "run_times": {"this_property": ["Our DFT code, r²SCAN single point with density of states, 2 runs (4 atoms, 9×9×9 k-mesh, 16×16×16 k-mesh for the density of states): 20 to 21 s each on 16 vCPUs (AMD EPYC).", "Of these, the runs added for the analysis of the shells (methods run: r²SCAN) used 5.3 vCPU-minutes.", "Of these, the runs added for the analysis of the Fermi level (methods run: r²SCAN) used 5.6 vCPU-minutes.", "A calculation may also rest on runs that weren't added for it."]}}